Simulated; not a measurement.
{"formula": "CoPO4", "space_group": "Pna2_1", "property": "magnetic ground state among collinear orders", "method": {"name": "r²SCAN+U (U = 2.3 eV on Co)", "program": "dft", "known_error": "On oxides and halides with a U in our tests, it told rightly whether a magnet has a net moment or is an antiferromagnet in 158 of 184, missed measured ordered moments by 0.3 μB on average, and gave an order to 10 of 11 that really have none. Its competing phases and elements may have used any of our builds. Put on one zero, their energies agreed within 0.13 meV per atom in nine of ten, but about one magnetic run in fifty ended in another state."}, "notes": ["The moments are spins alone, and a site's is that within a sphere whose radius is about 0.4 of its atom's shortest bond.", "A label such as O1 counts that element's sites, in the structure's order.", "In our tests on oxides, the gap in r²SCAN with a U missed measured ones by 0.5 eV on average, and was about as often too wide as too narrow."], "caution": "Some of these results are doubtful; see the notes after them.", "structure": {"cell": {"a": 10.273, "b": 7.563, "c": 5.015}, "sites": [["Co", "4a", 0.1055, 0.1924, 0], ["P", "4a", 0.172, 0.9643, 0.5085], ["O", "4a", -0.0714, 0.1837, 0.9534], ["O", "4a", 0.1761, 1.004, 0.8081], ["O", "4a", 0.1363, 1.1335, 0.3573], ["O", "4a", 0.3064, 0.8959, 0.4205]], "relaxed_in": "r²SCAN+U (U = 2.3 eV on Co)", "starting_structure": "a calculated one from the Alexandria database"}, "values": {"magnetic_order": "antiferromagnetic", "kind_of_order_is_decided_in_this_method": true, "net_moment_μB_per_formula_unit": 0.0, "site_moments_μB": {"Co": [2.89, -2.89], "O1": [0.14, -0.14], "O2": [0.12, -0.12], "O3": [0.1, -0.1], "O4": [0.14, -0.14]}, "list_of_orders": [{"order": "the ground state's order (spins opposed in all of the Co–Co pairs at 4.41 Å and none at 5.21 Å)", "energy_meV_per_magnetic_atom": -22}, {"order": "spins opposed in all of the Co–Co pairs at 4.41 Å and half at 5.21 Å", "energy_meV_per_magnetic_atom": -19.2}, {"order": "spins opposed in all of the Co–Co pairs at 4.41 Å and all at 5.21 Å", "energy_meV_per_magnetic_atom": -16.0}, {"order": "spins opposed in half of the Co–Co pairs at 4.41 Å and half at 5.21 Å", "energy_meV_per_magnetic_atom": -15.1}, {"order": "parallel spins", "energy_meV_per_magnetic_atom": 0}]}, "ground_state": {"method": "r²SCAN+U", "program": "dft", "energy_above_hull_meV_per_atom": 69}, "notes_on_the_results": {"notes": ["By their coarse meshes of k-points, the list's energies can be several meV off.", "The crystal's relaxation moved far from the starting structure.", "Another structure of this formula, one from the Materials Project in space group Cmcm, lies 54 meV per atom below the crystal.", "Another structure of this formula, one from the Materials Project in space group Pnma, lies 47 meV per atom below the crystal.", "Spins are opposed in all of the Co–Co pairs at 4.41 Å and in none at 5.02 Å. The spins form alternating (001) layers, 2.5 Å apart.", "This is the lowest state found from 13 collinear starts. The list's distances and energies, per Co, are from rougher runs with fewer k-points, on the structure relaxed from parallel spins. With the full k-points, and relaxed only where that promised a gain, this state lies 22 meV per Co below parallel spins. Relaxing this order promised next to no gain, so its structure is the one to which the parallel start relaxed. The list leaves out further states, from −14.2 up.", "The electrons with a U may settle in several states, and this is the lowest that a search found in this cell."]}}